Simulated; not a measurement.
{"formula": "BaLu2O4", "space_group": "Fd-3m", "property": "Seebeck coefficient against doping and temperature", "of": {"carriers": "electrons"}, "method": {"name": "Boltzmann equation at a constant relaxation time, on r²SCAN's bands with spin–orbit coupling", "program": "The DFT code and BoltzTraP2 26.3.1", "known_error": "In our only tests with gaps over 1 eV in r²SCAN, on three oxides and TiCoSb, whose gaps reach 2.2 eV, it fell short of all 14 measured coefficients, typically by a third."}, "notes": ["BoltzTraP2 interpolated the bands from 48 k-points that symmetry leaves distinct, and misses further points near the edges by about 2 meV.", "Each mass is that of one parabolic band with as many electrons and the same conductivity or Seebeck coefficient.", "While one sign of carrier conducts, the coefficient depends on how the relaxation time changes with energy, and not on its length. The second set of values has scattering in proportion to the density of states, which in doped crystals missed measurements by more, nearly always falling short, and sometimes had the wrong sign.", "The highest power factor is sought among the dopings of 10¹⁷ to 10²¹ per cm³ that give the coefficient the carriers' own sign, and leave the Fermi level within 0.5 eV of the gap.", "Doping only moves the Fermi level in the static crystal's bands, which is crude at 10²¹ per cm³. Phonon drag and polarons are left out, and whether the crystal can be so doped or so heated isn't calculated.", "The remaining notes are on the crystal's structure and ground state.", "The gap in r²SCAN is typically 20 to 30% too narrow, by our tests."], "caution": "Some of these results are doubtful; see the notes after them.", "structure": {"origin_choice": 2, "cell": {"a": 9.787}, "sites": [["Ba", "8a", 0.125, 0.125, 0.125], ["Lu", "16d", 0.5, 0.5, 0.5], ["O", "32e", 0.2714, 0.2714, 0.2714]], "relaxed_in": "r²SCAN", "starting_structure": "a calculated one from the Open Quantum Materials Database"}, "values": {"net_doping_per_cm3": [1e+18, 1e+19, 1e+20, 1e+21], "seebeck_coefficient_microvolt_per_K": {"300 K": [-380, -191, -58, null], "600 K": [-470, -276, -109, null], "900 K": [-525, -328, -149, null]}, "seebeck_coefficient_with_scattering_by_density_of_states_microvolt_per_K": {"300 K": [-329, -148, -34, null], "600 K": [-419, -227, -70, null], "900 K": [-471, -275, -101, null]}, "conductivity_over_relaxation_time_1e18_per_ohm_m_s": {"300 K": [0.066, 0.66, 6.1, null], "600 K": [0.064, 0.63, 5.9, null], "900 K": [0.061, 0.6, 5.7, null]}, "fermi_level_above_the_conduction_band_bottom_eV": {"300 K": [-0.05, 0.02, 0.18, null], "600 K": [-0.15, -0.03, 0.17, null], "900 K": [-0.28, -0.1, 0.14, null]}, "conductivity_mass_in_electron_masses": {"300 K": [0.42, 0.43, 0.46, null], "600 K": [0.44, 0.45, 0.47, null], "900 K": [0.46, 0.47, 0.49, null]}, "seebeck_mass_in_electron_masses": {"300 K": [0.41, 0.41, 0.43, null], "600 K": [0.42, 0.42, 0.43, null], "900 K": [0.42, 0.43, 0.43, null]}, "highest_power_factor_over_relaxation_time_1e10_W_per_m_K2_s": {"300 K": 2.6, "600 K": 7.2, "900 K": 13}, "doping_at_that_power_factor_per_cm3": {"300 K": 2e+19, "600 K": 6e+19, "900 K": 1e+20}, "seebeck_coefficient_at_that_power_factor_microvolt_per_K": {"300 K": -129, "600 K": -137, "900 K": -138}, "gap_of_these_bands_eV": 3.29}, "ground_state": {"method": "r²SCAN", "program": "dft", "energy_above_hull_meV_per_atom": 45, "magnetic_order": "none"}, "notes_on_the_results": {"notes": ["The bands have a gap of 3.29 eV, against a gap of 3.37 eV without spin–orbit coupling.", "Within 0.3 eV of their bottom, the conduction bands have minima at Γ (one valley).", "A null Seebeck coefficient at one doping is where the Fermi level would lie over 0.5 eV beyond the gap, which wasn't calculated.", "The remaining notes are on the crystal's structure and ground state.", "Another structure of this formula, one from the Materials Project in space group Pnma, lies 45 meV per atom below the crystal."]}, "run_times": {"this_property": ["r²SCAN+SOC single point with band energies, 3 runs (14 atoms, 4×4×4 k-mesh): from 10 s (bands at 16 k-points) to 22 s (bands at 62 k-points) on 16 vCPUs, summing to 42 s.", "BoltzTraP2, band interpolation and Boltzmann transport (14 atoms, 19 bands, 48 irreducible k-points): 10 s on 4 vCPUs (AMD EPYC).", "BoltzTraP2, band interpolation and search for valleys (14 atoms, 19 bands, 48 irreducible k-points): 2 s on 4 vCPUs (AMD EPYC).", "Together these used 12 vCPU-minutes."]}}